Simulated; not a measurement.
{"formula": "U2Re3Si5", "space_group": "P4/mnc", "property": "Bader charges", "method": {"name": "r²SCAN, with Bader's analysis of the density", "program": "our DFT code", "known_error": "In our tests on over 100 crystals, our DFT code's and VASP's mean charges of an element differed by 0.01 e in the median, and by about 0.3 e at most, in perchlorates, where our DFT code's match a calculation with all the electrons."}, "notes": ["Sites are numbered by element in the order of the structure's list, and are given only where an element's atoms differ by 0.05 e or more.", "A Bader charge is not an oxidation state: in a salt it's usually smaller, and in an alloy it also counts how the atoms share the space.", "Our own script averages the atoms' charges, and gives any maximum of the density on a bond between two like atoms of a non-metal or metalloid to those atoms.", "Electrons between the atoms, as in an electride, count as an atom's unless the density has a maximum there.", "The values leave out spin–orbit coupling.", "The remaining notes are on the crystal's structure and ground state.", "A partly filled 5f shell has several states in r²SCAN, and a calculation can end in one that is up to 0.1 eV per atom above the lowest, with another gap and another ranking of the magnetic orders. In our tests, r²SCAN's volumes for metals with moments on uranium ran from 4% too small to 7% too large.", "DFT can miss strong correlation in the 5f bands of uranium, so the real states at the Fermi level may be quite different.", "r²SCAN can give a metal moments that are too large, or that the real one lacks, and can choose the wrong order."], "caution": "The crystal's structure or ground state is in some doubt; see the notes after the results.", "structure": {"cell": {"a": 11.01, "c": 5.451}, "sites": [["U", "8h", 0.0734, 0.2358, 0], ["Re", "4d", 0, 0.5, 0.25], ["Re", "8h", 0.3564, 0.6234, 0], ["Si", "4e", 0, 0, 0.2407], ["Si", "8g", 0.1729, 0.6729, 0.25], ["Si", "8h", 0.1857, 0.4748, 0]], "relaxed_in": "r²SCAN", "starting_structure": "a calculated one from the Materials Project"}, "values": {"mean_charges_e": {"U": 1.47, "Re": -0.68, "Si": -0.18}, "charges_of_unlike_sites_e": {"Re1": -0.6, "Re2": -0.72, "Si1": -0.35, "Si2": -0.17, "Si3": -0.1}, "mean_basin_volumes_Å3": {"U": 19.7, "Re": 18.3, "Si": 14.2}}, "ground_state": {"method": "r²SCAN", "program": "our DFT code", "energy_above_hull_meV_per_atom": 0, "magnetic_order": "antiferromagnetic"}, "notes_on_the_results": {"notes": ["The remaining notes are on the crystal's structure and ground state.", "The ground state's moments on uranium are the spins alone, without the orbital moments that spin–orbit coupling brings. The real moments on uranium, and their order, may be quite different, and in many such metals they vanish."]}, "run_times": {"this_property": ["Our DFT code, r²SCAN single point with Bader charges (40 atoms, 160 k-points, spin-polarised): 5.5 min on 16 vCPUs (AMD EPYC)."]}}